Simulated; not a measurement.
{"formula": "SnTe", "space_group": "R3m", "property": "second-order optical susceptibility", "method": {"name": "r²SCAN perturbation theory to third order, for the electrons at low frequency with the ions held, on the structure from r²SCAN+rVV10", "program": "The DFT code, with our own scripts for the figures over directions", "known_error": "The error of these figures isn't known, since our tests against measurement counted no such run."}, "notes": ["The response has local fields but no excitons, and keeps r²SCAN's own gap, which is about 1.0 eV on its k-mesh, though a mesh can miss the band edges.", "If spin–orbit coupling, which this response leaves out, makes the real gap narrower than r²SCAN's is without it, the electrons' response is probably larger, and if it closes or inverts the gap these values don't hold.", "Where a cation has a lone pair, as Pb, Bi and Sn can, r²SCAN can greatly overstate the polar distortion, as it did in PbTiO₃ and Sn₂P₂S₆.", "The remaining notes are on the crystal's structure and ground state.", "The ground state's two gaps alone don't show whether spin–orbit coupling has inverted the bands.", "With spin–orbit coupling a gap in r²SCAN+rVV10 is usually too narrow, unless the bands are inverted, so it needn't be nearer the real one than the gap without."], "caution": "Some of these results are doubtful; see the notes after them.", "structure": {"cell": {"a": 4.469, "c": 11.078}, "sites": [["Sn", "3a", 0, 0, 0], ["Te", "3a", 0, 0, 0.4852]], "relaxed_in": "r²SCAN+rVV10", "starting_structure": "a calculated one from the Open Quantum Materials Database"}, "values": {"powder_d_pm_per_V": null, "largest_d_with_pump_and_harmonic_polarised_alike_pm_per_V": null}, "ground_state": {"method": "r²SCAN+rVV10", "program": "dft", "energy_above_hull_meV_per_atom": 0, "magnetic_order": "none"}, "notes_on_the_results": {"notes": ["This run failed a check, so its figures are only in these notes, as calculated, and aren't given as values. In r²SCAN+rVV10 the gap is only 0.24 eV, under our limit of 0.3 eV, below which a response of third order may be far off. In r²SCAN+rVV10 the least direct gap is only 0.24 eV, under our limit of 0.7 eV, below which a response of third order depends strongly on the gap, and may not be converged.", "d = χ⁽²⁾/2 in pm/V, with x along a and z along c: d₃₁ = −2993, d₃₃ = −2782, d₂₂ = −2315, and symmetry gives the rest.", "Kurtz and Perry's root mean square over orientations, as for a powder, is 3825 pm/V. With the pump and its harmonic polarised alike, d reaches 5257 pm/V, at θ = 56° from z and φ = −30° from x.", "The electrons' refractive index at low frequency is 6.809 for light polarised across c and 6.642 along it. Miller's ratio, the powder's d over the cube of the mean susceptibility of 44.6, is 0.043 pm/V. The run bounds its own numerical error at 24.9 pm/V in an entry of d.", "The remaining notes are on the crystal's structure and ground state.", "In r²SCAN+rVV10, a gap as narrow as this crystal's is often half the real one, or less."]}, "run_times": {"this_property": ["r²SCAN DFPT Raman tensors and χ⁽²⁾ with their ground state (2 atoms, 5×5×5 k-mesh, 10×10×10 k-mesh for the density and further k-points of its own for the field's response): 4.0 min on 16 vCPUs (AMD EPYC)."]}}